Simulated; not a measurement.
{"formula": "Sr2CdZn4Sn3", "space_group": "P-4m2", "property": "optical response and colour of a metal", "method": {"name": "r²SCAN", "program": "dft", "known_error": "In our tests on 21 metals, its reflectance near 633 nm missed the measured one by 4 percentage points in the median, but by 19 to 28 in copper, TiN and AuAl₂, and in an earlier test by 38 in VN."}, "notes": ["The spectrum is that of independent particles, without local fields or spin–orbit coupling. The free electrons' damping isn't calculated, but taken as 0.1 eV. The transitions between bands are smeared by 0.1 eV, and their lifetimes, which would smooth peaks and dips, are left out.", "A reflectance is a flat surface's at normal incidence, and the colour is that of its mirror reflection in daylight. They and ε are means over polarisations. The film is free-standing and has that mean ε, and the sunlight is AM1.5G. The sphere is far smaller than the wavelength, and a value for a range is a mean over photon energy.", "The lowest plasmon is taken as the first energy at which ε₁ rises through zero with an ε₂ under 2, or under 5 if that zero is sharp. The strongest peak of energy loss can lie far higher. Over 8 eV ε₁ often grazes zero, so the plasmon can be many eV wide, and another zero could have counted. Its energy hasn't been tested against measurement.", "The remaining notes are on the crystal's structure and ground state.", "r²SCAN puts grey tin, the reference for Sn, about 0.1 eV per atom too far below white tin, the metal (against the real difference in Mehl et al., arXiv:2010.07168). So a metal's formation energy can be about 0.1 eV too high for each Sn atom, as our fit to measured intermetallics also finds, with a wide scatter. That changes its energy above the hull only where elemental Sn is a competing phase."], "structure": {"cell": {"a": 4.527, "c": 11.577}, "sites": [["Sr", "2g", 0, 0.5, 0.2555], ["Cd", "1a", 0, 0, 0], ["Zn", "1c", 0.5, 0.5, 0.5], ["Zn", "1d", 0, 0, 0.5], ["Zn", "2g", 0, 0.5, 0.8614], ["Sn", "1b", 0.5, 0.5, 0], ["Sn", "2g", 0, 0.5, 0.6335]], "relaxed_in": "r²SCAN", "starting_structure": "a calculated one from the Alexandria database"}, "values": {"unscreened_plasma_energy_of_free_electrons_eV": 4.2, "least_unscreened_plasma_energy_over_polarisations_eV": 1.95, "polarisation_of_plasmon_and_onset": "across c", "lowest_plasmon_eV": 11.64, "interband_onset_eV": null, "reflectance_percent": {"450 nm": 55, "550 nm": 56, "633 nm": 54, "650 nm": 53}, "permittivity_at_633_nm": {"ε1": 8.7, "ε2": 26}, "interband_ε2": {"0.5 eV": 19, "0.75 eV": 13, "1 eV": 20, "1.25 eV": 19, "1.5 eV": 19, "2 eV": 27, "3 eV": 20, "5 eV": 4.8}, "colour_CIELAB": {"L*": 80, "a*": -1, "b*": 1, "C*": 1}, "sunlight_absorbed_by_an_opaque_piece_percent": 44, "daylight_through_a_10_nm_film_percent": 18, "width_of_hyperbolic_range_eV": 0.41, "absorption_of_a_small_sphere_in_water_um2_per_um3": {"400 to 700 nm": 11, "700 to 1350 nm": 6.3}, "mean_interband_ε2_from_800_to_2500_nm": 18}, "ground_state": {"method": "r²SCAN", "program": "dft", "energy_above_hull_meV_per_atom": 13, "magnetic_order": "none"}, "notes_on_the_results": {"notes": ["The free electrons' plasma energy is 4.20 eV (5.0 across c and 2.0 along c). The plasmon is given for light polarised across c, where the crystal conducts best. That polarisation's ε₁ first rises through zero at 1.30 eV, but with an ε₂ of 13 that is too damped to count as a plasmon. The lowest zero that is sharp, or has little loss, is the plasmon at 11.64 eV.", "Up to 8 eV, the mean ε₂ of the transitions between bands has a local peak of 27 at 2.1 eV. For light polarised across c, the ε₂ of the transitions between bands is already over 1 at 0.3 eV, the lowest energy that is looked at, so no onset is given. A clear window, in which it stays under 1 just above the plasmon, is looked for only where the plasmon lies under 5 eV.", "Between 0.5 and 5 eV, a small sphere of it in water absorbs with its most prominent peak at 1.30 eV, where its cross-section for each volume is 7.7 μm² per μm³ and ε is 0.06 + 13i for the polarisation that absorbs most. By 5 eV that cross-section has risen further, to 97. The sphere's plasmon needs ε₁ near −3.5 and a small ε₂.", "From 0.48 eV to 0.89 eV the crystal is hyperbolic: ε₁ is negative for one polarisation and positive for another, and in both larger in size than ε₂. The loss matters least at 0.78 eV, where ε is −28 + 14i across c and 29 + 23i along c. Its lower end is set by the positive ε₁, where ε is 20 + 21i along c. Its upper end is set by the negative ε₁, where ε is −14 + 14i across c."]}, "run_times": {"this_property": ["r²SCAN single point with independent-particle optics (10 atoms, 256 k-points, 77 empty bands): 14 min on 4 vCPUs (AMD EPYC)."]}}